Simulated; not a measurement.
{"formula": "YGa2", "space_group": "P6/mmm", "property": "electron–phonon coupling and superconductivity", "method": {"name": "Harmonic phonons and their coupling to the electrons by linear response in r²SCAN, without spin–orbit coupling, and then the isotropic Eliashberg equations, with an assumed μ* of 0.13, the conventional value (arXiv:cond-mat/9604124), which we take at the phonons' root mean square energy", "program": "dft", "known_error": "In our tests on 39 superconductors it gave 0.3 to 5.5 times the measured transition temperature, and typically 1.3 times, on 20 its λ was typically 1.5 times the value inferred from experiment, and a few metals that hardly superconduct, or don't, got transitions of up to 12 K."}, "notes": ["The mesh of phonons stands for a supercell 12 Å wide. The electrons' smearing of 0.4 eV, with which the phonons were calculated, can hide a weak charge-density wave. For the sums over the Fermi surface, the phonons and their coupling were interpolated onto a much denser mesh.", "Our own script gets the gap at 0 K, which is Δ and not 2Δ, from the isotropic transition by Mitrović's fit, the coherence length from that gap, and the penetration depth from λ and the plasma energy, as means over directions for a crystal without defects."], "caution": "The crystal's structure or ground state is in some doubt; see the notes after the results.", "structure": {"cell": {"a": 4.176, "c": 4.135}, "sites": [["Y", "1a", 0, 0, 0], ["Ga", "2d", "1/3", "2/3", 0.5]], "relaxed_in": "r²SCAN", "starting_structure": "a measured one from the Crystallography Open Database"}, "values": {"electron_phonon_coupling_lambda": 0.58, "lambda_by_the_element_that_moves": {"Y": 0.14, "Ga": 0.45}, "three_lowest_branches_share_of_lambda_percent": 66, "most_strongly_coupled_share_of_the_zone_that_gives_half_of_lambda_percent": 39, "superconducting_temperature_K": 1.6, "superconducting_temperature_at_other_mu_star_K": {"0.10": 2.3, "0.16": 0.96}, "superconducting_temperature_anisotropic_K": 1.6, "superconducting_temperature_by_mcmillans_formula_K": 1.7, "superconducting_temperature_by_allen_and_dynes_formula_K": 1.8, "superconducting_gap_meV": 0.24, "gap_spread_percent": 37, "london_penetration_depth_nm": 52, "coherence_length_nm": 390, "sommerfeld_coefficient_with_phonon_enhancement_mJ_per_K2_per_mol_of_formula_units": 4.1, "states_of_both_spins_at_fermi_level_per_eV_per_atom": 0.37, "plasma_energy_eV": 4.8, "root_mean_square_fermi_speed_1e6_m_per_s": 0.71, "coupling_weighted_logarithmic_mean_phonon_energy_meV": 10, "coupling_weighted_root_mean_square_phonon_energy_meV": 13, "lambda_times_mean_square_phonon_energy_meV2": 100, "phonon_energy_below_which_half_of_lambda_lies_meV": 9.4, "highest_phonon_energy_meV": 35}, "measured": ["Measured: superconducting temperature 1.68 K (C32)."], "ground_state": {"method": "r²SCAN", "program": "dft", "energy_above_hull_meV_per_atom": 0, "magnetic_order": "none"}, "notes_on_the_results": {"notes": ["The anisotropic transition temperature is from equations that let the gap vary over the Fermi surface, and follow the density of states away from the Fermi level. At a quarter of that temperature, the middle 90% of the states at the Fermi level have gaps of 0.19 to 0.28 meV, a spread of 37% of their mean.", "With an eighth of the points on the mesh for the Fermi surface, λ comes out within 1%, and the transition within 0.1 K. The full mesh's density of states is within 3% of the converged one. The phonons' own mesh wasn't refined. The phonons were calculated directly at none of the wavevectors that would double the primitive cell, so an instability there could be missed.", "The remaining notes are on the crystal's structure and ground state.", "Learned potentials relaxed some other structures of this formula and put them higher, and DFT didn't calculate them, so one may still be lower."]}, "run_times": {"this_property": ["r²SCAN single point (3 atoms, 6×6×6 k-mesh): 3 s on 4 vCPUs (AMD EPYC 9R45).", "r²SCAN relaxation, 2 runs (3 atoms, 4 steps): 4 s (9×9×9 k-mesh) and 9 s (16×16×16 k-mesh) on 4 vCPUs.", "r²SCAN DFPT electron–phonon coupling with its ground state, Boltzmann resistivity and Eliashberg equations (3 atoms, 9×9×9 k-mesh, 3×3×3 q-mesh, 24×24×24 fine k- and q-mesh): 7.0 min on 16 vCPUs (Intel Xeon).", "Together these used 1.9 vCPU-hours."]}}